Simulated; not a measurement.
{"formula": "Hg7InS6Cl5", "space_group": "P-1", "property": "the gap and the moments in HISS, a hybrid with two range separations", "method": {"name": "a middle-range hybrid, starting from the crystal as relaxed in r²SCAN+rVV10", "program": "dft", "run_in": "HISS", "in_general": "HISS has exact exchange only at middle range (Lucero et al., 2012). Spin–orbit coupling and zero-point motion are left out. Allowing for those, in our tests it usually beat HSE06 in main-group semiconductors above 1.5 eV (tetrahedral ones mostly within 0.3), copper and silver halides, and wide-gap ionic crystals, though there it stays too narrow. Narrower gaps were too wide, and transition-metal oxides' by up to 3 eV. The DFT code gives the levels and the moments, and our own scripts find the band edges among them.", "caveats": ["The authors of HISS fitted its three parameters partly to the band gaps of a small set of solids, and this crystal may have been among them."]}, "notes": ["The DFT code calculated the crystal as relaxed in r²SCAN+rVV10, with no atom moved, in HISS, which has exact exchange only at middle range, on PBE: at most 36%, where two electrons are 0.8 Å apart, and none where they meet or are far apart."], "values": {"band_gap_by_HISS_in_eV": 2.97, "excess_of_the_least_direct_gap_over_the_band_gap_by_HISS_in_eV": 0.03}, "structure": {"cell": {"a": 7.41, "b": 10.382, "c": 13.747, "alpha": 108.74, "beta": 104.99, "gamma": 93.9}, "sites": [["Hg", "1a", 0, 0, 0], ["Hg", "1h", 0.5, 0.5, 0.5], ["Hg", "2i", 0.0277, 0.3893, 0.663], ["Hg", "2i", 0.2147, 0.368, 0.9444], ["Hg", "2i", 0.2887, 0.1239, 0.5617], ["Hg", "2i", 0.3125, 0.7139, 0.9404], ["Hg", "2i", 0.3703, 0.9571, 0.23], ["Hg", "2i", 0.3762, 0.4589, 0.2306], ["In", "2i", 0.1185, 0.8624, 0.6763], ["S", "2i", 0.0432, 0.4995, 0.8512], ["S", "2i", 0.1292, 0.2899, 0.5064], ["S", "2i", 0.1307, 0.8324, 0.0657], ["S", "2i", 0.3609, 0.6249, 0.3924], ["S", "2i", 0.3672, 0.2696, 0.0732], ["S", "2i", 0.396, 0.9311, 0.6015], ["Cl", "2i", 0.0261, 0.9215, 0.3282], ["Cl", "2i", 0.1372, 0.2059, 0.2489], ["Cl", "2i", 0.2611, 0.6454, 0.6687], ["Cl", "2i", 0.3226, 0.9748, 0.8674], ["Cl", "2i", 0.4829, 0.3191, 0.8301]], "relaxed_in": "r²SCAN+rVV10", "starting_structure": "a measured one from the Crystallography Open Database"}, "notes_on_the_results": {"notes": ["Band gap (HISS): 2.97 eV, indirect, from the zone-boundary point k = (0, 0.5, −0.5) to Γ. The least direct gap is 3.00 eV, at Γ. r²SCAN+rVV10's own gap is 1.86 eV, and its least direct gap is 1.89 eV. Here k is in the reciprocal axes of the conventional cell."]}, "run_times": {"this_calculation": ["HISS single point with band energies (38 atoms, 6 k-points, bands at 6 k-points): 15 min on 32 vCPUs (Intel Xeon)."]}}